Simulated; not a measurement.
{"formula": "KBa2ReO6", "space_group": "P2_1/c", "property": "orbital make-up of the electronic states", "method": {"name": "r²SCAN, with Löwdin's projections of the states", "program": "our DFT code", "known_error": "In our tests on 61 crystals, our DFT code and VASP agreed within 0.05 eV on a centre and 1 point on a share nine times in ten, but another choice of orbitals often changes a share by 10 to 60% of itself, and typically moves a centre by 0.1 eV, or by 0.3 for an early metal's d and 0.7 for a metal's p."}, "notes": ["Our DFT code projects the states on free atoms' orbitals, made orthogonal by Löwdin's method, and our own script averages over energy, so counts and shares are approximate.", "A shell's centre is the mean energy of the middle 80% of its filled states, over all its element's atoms, and its marks are the means around their 10% and 90% points. Its count includes its share of the bonds, so a formally empty shell has one too.", "What a shell has below the lowest energy that is counted, as in the 2s bands of N, O and F, is left out, so its count can be short.", "Energies are from the valence-band top, and states are counted down to −12 eV, or −17 for K 3p and Ba 5p. A shell may have gaps between its marks, so its centre is a mean and needn't be a level. Weight in a distant band can pull a mark far out, and the centre too.", "The shares of the highest filled and the lowest empty state are means over any states that are degenerate with them. Those within 0.3 eV can differ, since a flatter band nearby can outweigh that state.", "The rest of the states lies in shells that aren't named, such as most elements' outer s, or in no orbital, as between the atoms. Most metals' empty p shells aren't projected on, so their neighbours' counts and shares take in part of that weight.", "The empty d shell of Ba is projected on for the shares, and not for the counts.", "The d shell of Ba is wide enough to take in part of the neighbours' states, so its weight in the filled states can be too high.", "These states are calculated without spin–orbit coupling, which would split Ba 5p and Re 5d.", "The remaining notes are on the crystal's structure and ground state.", "The gap in r²SCAN is typically 20 to 30% too narrow, by our tests."], "structure": {"cell": {"a": 6.038, "b": 6.267, "c": 10.525, "beta": 125.02}, "sites": [["K", "2a", 0, 0, 0], ["Ba", "4e", 0.2365, 0.0474, 0.7469], ["Re", "2d", 0.5, 0, 0.5], ["O", "4e", 0.2099, 0.1667, 0.4637], ["O", "4e", 0.2853, 0.747, 0.9459], ["O", "4e", 0.3767, 0.0369, 0.2919]], "relaxed_in": "r²SCAN", "starting_structure": "a calculated one from the Alexandria database"}, "values": {"filled_shells": {"K 3p": {"electrons_per_atom": 5.9, "centre_eV": -11.48, "lower_mark_eV": -11.6, "upper_mark_eV": -11.1}, "Ba 5p": {"electrons_per_atom": 5.9, "centre_eV": -10.62, "lower_mark_eV": -10.9, "upper_mark_eV": -9.8}, "Re 5d": {"electrons_per_atom": 3.8, "centre_eV": -4.47, "lower_mark_eV": -4.8, "upper_mark_eV": -4.2}, "O 2p": {"electrons_per_atom": 5.1, "centre_eV": -1.81, "lower_mark_eV": -4.6, "upper_mark_eV": -0.3}}, "shares_within_0.3_eV_of_the_valence_band_top_percent": {"O 2p": 96, "Ba 5d": 2, "the rest": 2}, "shares_within_0.3_eV_of_the_conduction_band_bottom_percent": {"Re 5d": 53, "O 2p": 31, "Ba 5d": 10, "the rest": 6}, "shares_of_the_highest_filled_state_percent": {"O 2p": 96, "Ba 5d": 1, "the rest": 2}, "shares_of_the_lowest_empty_state_percent": {"Re 5d": 54, "O 2p": 27, "Ba 5d": 12, "the rest": 8}}, "ground_state": {"method": "r²SCAN", "program": "our DFT code", "energy_above_hull_meV_per_atom": 0, "magnetic_order": "none"}, "notes_on_the_results": {"notes": ["The highest energy at which K 3p holds most of the states is −11.36 eV, and the next band begins 0.35 eV above that. The highest energy at which Ba 5p holds most of the states is −10.36 eV, and the next band begins 5.45 eV above that."]}, "run_times": {"this_property": ["Our DFT code, r²SCAN single point with density of states, 2 runs (20 atoms, 48 k-points, 567-point k-mesh for the density of states): 35 to 54 s each on 16 vCPUs (Intel Xeon).", "Of these, the runs added for the analysis of the shells (methods run: r²SCAN) used 14 vCPU-minutes.", "Of these, the runs added for the analysis of the band edges (methods run: r²SCAN) used 9.3 vCPU-minutes.", "A calculation may also rest on runs that weren't added for it."]}}